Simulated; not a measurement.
{"formula": "Y6Sn2SbSe3", "space_group": "C2/m", "property": "optical response and colour of a metal", "method": {"name": "r²SCAN+rVV10", "program": "dft", "known_error": "In our tests on 21 metals, its reflectance near 633 nm missed the measured one by 4 percentage points in the median, but by 19 to 28 in copper, TiN and AuAl₂, and in an earlier test by 38 in VN."}, "notes": ["The spectrum is that of independent particles, without local fields or spin–orbit coupling. The free electrons' damping isn't calculated, but taken as 0.1 eV. The transitions between bands are smeared by 0.1 eV, and their lifetimes, which would smooth peaks and dips, are left out.", "A reflectance is a flat surface's at normal incidence, and the colour is that of its mirror reflection in daylight. They and ε are means over polarisations. The film is free-standing and has that mean ε, and the sunlight is AM1.5G. The sphere is far smaller than the wavelength, and a value for a range is a mean over photon energy.", "The lowest plasmon is taken as the first energy at which ε₁ rises through zero with an ε₂ under 2, or under 5 if that zero is sharp. The strongest peak of energy loss can lie far higher. Over 8 eV ε₁ often grazes zero, so the plasmon can be many eV wide, and another zero could have counted. Its energy hasn't been tested against measurement."], "values": {"unscreened_plasma_energy_of_free_electrons_eV": 3.17, "least_unscreened_plasma_energy_over_polarisations_eV": 3.05, "polarisation_of_plasmon_and_onset": "none, as they are those of the mean ε", "lowest_plasmon_eV": 15.25, "interband_onset_eV": null, "reflectance_percent": {"450 nm": 36, "550 nm": 37, "633 nm": 37, "650 nm": 36}, "permittivity_at_633_nm": {"ε1": 6.6, "ε2": 11}, "interband_ε2": {"0.5 eV": 4.3, "0.75 eV": 8.7, "1 eV": 11, "1.25 eV": 10, "1.5 eV": 10, "2 eV": 11, "3 eV": 9.1, "5 eV": 8.0}, "colour_CIELAB": {"L*": 67, "a*": 0, "b*": 1, "C*": 1}, "sunlight_absorbed_by_an_opaque_piece_percent": 61, "daylight_through_a_10_nm_film_percent": 39, "width_of_hyperbolic_range_eV": 0.0, "absorption_of_a_small_sphere_in_water_um2_per_um3": {"400 to 700 nm": 16, "700 to 1350 nm": 7.5}, "mean_interband_ε2_from_800_to_2500_nm": 9.2}, "structure": {"cell": {"a": 18.461, "b": 4.242, "c": 8.466, "beta": 103.04}, "sites": [["Y", "4i", 0.1657, 0, 0.5857], ["Y", "4i", 0.1687, 0, 0.0833], ["Y", "4i", 0.4992, 0, 0.7448], ["Sn", "4i", 0.3331, 0, 0.6666], ["Sb", "2a", 0, 0, 0], ["Se", "2c", 0, 0, 0.5], ["Se", "4i", 0.3347, 0, 0.1663]], "relaxed_in": "r²SCAN+rVV10", "starting_structure": "a calculated one from the Alexandria database"}, "ground_state": {"method": "r²SCAN+rVV10", "program": "dft", "energy_above_hull_meV_per_atom": 23, "magnetic_order": "none"}, "notes_on_the_results": {"notes": ["The free electrons' plasma energy is 3.17 eV (3.2 along b, 3.2 at 41° from c and 3.0 at 28° from a). The mean ε₁ first rises through zero at 0.73 eV, but with an ε₂ of 11 that is too damped to count as a plasmon. The lowest zero that is sharp, or has little loss, is the plasmon at 15.25 eV.", "Up to 8 eV, the mean ε₂ of the transitions between bands has a local peak of 11 at 2.1 eV. It is already over 1 at 0.3 eV, the lowest energy that is looked at, so no onset is given. A clear window, in which it stays under 1 just above the plasmon, is looked for only where the plasmon lies under 5 eV.", "At 633 nm, by axis, ε is 6.2 + 8.3i at 41° from a, 6.3 + 9.6i along b and 7.2 + 14i at 28° from c. Depending on the polarisation, the reflectance runs from 32 to 42%, a contrast of 10 points.", "Between 0.5 and 5 eV, a small sphere of it in water absorbs with its most prominent peak at 0.70 eV, where its cross-section for each volume is 8.3 μm² per μm³ and ε is −2.8 + 5.0i for the polarisation that absorbs most. By 5 eV that cross-section has risen further, to 47. The sphere's plasmon needs ε₁ near −3.5 and a small ε₂.", "From 5.83 eV to 6.74 eV, ε₁ is negative for one polarisation and positive for another, and that is the widest of several such stretches. But to count as hyperbolic it has to be larger in size than ε₂ in both, and no such range is 0.05 eV wide. Within that stretch it comes nearest at 6.58 eV, where ε is −1.2 + 7.0i along b and 1.2 + 7.3i at 37° from c."]}, "run_times": {"this_property": ["r²SCAN+rVV10 single point with independent-particle optics (12 atoms, 200 k-points, 100-point k-mesh for the optics, 199 bands, k·p interpolation between the k-points): 1.7 min on 16 vCPUs (AMD EPYC)."]}}